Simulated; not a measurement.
{"formula": "CrRuF6", "space_group": "R-3", "property": "band gap and magnetic moments under pressure", "method": {"name": "r²SCAN+U (U = 1 eV on Cr), from cells of slightly less and more volume with the shape and atoms relaxed, at 0 K", "program": "dft", "known_error": "In our tests of r²SCAN on nine mostly stiff crystals without moments, the gap's dE/d ln V was on average 1.0 eV from the measured one and its dE/dP 7 meV per GPa, though a soft crystal's error per GPa can be many times that, and those tests say nothing of a magnet's slopes."}, "notes": ["The remaining notes are on the crystal's structure and ground state.", "r²SCAN+U can choose the wrong magnetic order, or give one to a crystal that really has none."], "caution": "Some of these results are doubtful; see the notes after them.", "values": {"gap_slope_with_pressure_meV_per_GPa": -12.0, "gap_slope_with_log_volume_eV": 0.55, "least_direct_gap_slope_with_log_volume_eV": 0.24, "log_moment_slope_with_log_volume": 0.13, "hydrostatic_bulk_modulus_GPa": 46.1}, "structure": {"cell": {"a": 4.944, "c": 13.525}, "sites": [["Cr", "3a", 0, 0, 0], ["Ru", "3b", 0, 0, 0.5], ["F", "18f", -0.0251, 0.3148, 0.4144]], "relaxed_in": "r²SCAN+U (U = 1 eV on Cr)", "starting_structure": "a calculated one from the Open Quantum Materials Database"}, "ground_state": {"method": "r²SCAN+U", "program": "dft", "energy_above_hull_meV_per_atom": 12, "band_gap_eV": 0.8, "magnetic_order": "ferrimagnetic"}, "notes_on_the_results": {"notes": ["With 2% less and more volume (steps of 0.02 in ln V), and the shape and atoms relaxed, in the same magnetic order, the pressure changes by +1.00 and −0.85 GPa, which is a bulk modulus of 46.1 GPa. Each 1% of volume changes a by 0.50% and c by 0.01%.", "The r²SCAN+U gap changes by −11 meV when squeezed and by +11 meV when stretched, so dE/d ln V is 0.55 eV and dE/dP is −12.0 meV per GPa.", "The least direct gap changes by −5 meV when squeezed and by +5 meV when stretched, so its dE/d ln V is 0.24 eV and its dE/dP is −5.1 meV per GPa.", "The integral of the spin density's size, which is 0.51 μB per atom, changes by −0.26% when squeezed and by +0.26% when stretched, so d ln m/d ln V is 0.13. The net moment doesn't change.", "A slope of under 1 eV in the volume is within the method's error, so even its sign is unsure.", "The remaining notes are on the crystal's structure and ground state.", "The crystal has moments on Ru, which has no U, and in our tests on such compounds the gap in r²SCAN+U was typically a third of HSE06's.", "The ground state leaves out spin–orbit coupling, which is strong on Ru, and can change or remove the moments, and with them the order and any gap."]}, "run_times": {"this_property": ["r²SCAN+U relaxation in a fixed cell, 5 runs (8 atoms, 432 k-points, spin-polarised): from 5 s (1 step) to 14 s (4 steps) on 16 vCPUs (AMD EPYC), summing to 49 s.", "r²SCAN+U single point with band energies, 3 runs (8 atoms, 432 k-points, spin-polarised): from 5 s (bands at 43 k-points) to 11 s (bands at 44 k-points) on 16 vCPUs (AMD EPYC), summing to 24 s.", "Together these used 19 vCPU-minutes."]}}